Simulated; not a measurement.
{"formula": "Pd3Bi4", "space_group": "C2/m", "property": "relaxed structure and formation energy", "method": {"name": "r²SCAN", "program": "dft", "known_error": "On compounds other than oxides and halides in our tests, it missed measured formation enthalpies by 0.06 eV per atom and volumes by 1.6% on average. Its competing phases and elements may have used any of our builds. Put on one zero, their energies agreed within 0.13 meV per atom in nine of ten, but about one magnetic run in fifty ended in another state."}, "notes": ["A learned potential took the relaxation's first steps, and DFT finished it. No distortion of lower symmetry was looked for, except any that an order of spins or orbitals brings, so the crystal may be unstable against one.", "The values with spin–orbit coupling rest on a further run, with no atom moved. All the others leave it out. In our tests on four compounds of Pb, formation energies lay 0.12 eV per atom below measured enthalpies on average without the coupling, and 0.03 below with it.", "The hull is built from a list of measured and predicted phases of these elements, in the same method. Most of those were relaxed by a learned potential and then loosely by DFT, which in a few left the potential's cell as it was.", "In our tests the cohesive energies of 22 transition metals missed by 0.4 eV per atom on average, and a compound carries its elements' errors in proportion.", "Without spin–orbit coupling, which lowers free atoms of Tl, Pb, Bi and Po, the cohesive energy is too high.", "The states at the Fermi level are averaged over about 0.1 eV.", "A label such as Pd1 counts that element's sites, in the structure's order.", "The formation energy is relative to fcc Pd (ferromagnetic in r²SCAN, unlike the real metal; the moments lower that metal by about 10 meV per Pd atom) and rhombohedral Bi.", "Our list of phases has no other structure of this formula, so none was compared."], "values": {"formation_energy_eV_per_atom": -0.245, "energy_above_hull_meV_per_atom": 17, "cohesive_energy_eV_per_atom": 3.31, "band_gap_eV": 0.0, "states_at_fermi_level_per_eV_per_atom": 0.38, "unenhanced_sommerfeld_coefficient_mJ_per_K2_per_mol_of_atoms": 0.9, "density_g_per_cm3": 11.57, "volume_Å3_per_atom": 23.68, "magnetic_order": "none", "formation_energy_with_spin_orbit_eV_per_atom": -0.19, "band_gap_with_spin_orbit_eV": 0.0, "states_at_fermi_level_with_spin_orbit_per_eV_per_atom": 0.39, "dimensions_of_bonding": 3, "is_polar": false, "nearest_neighbours_Å": {"Pd–Bi": 2.81}, "neighbours": {"Pd1": "6 Bi (2 at 2.81 and 4 at 2.86 Å) and 2 Pd at 3.05 Å", "Pd2": "7 Bi at 2.85 to 3.16 Å and 3 Pd (2 at 2.96 and 1 at 3.05 Å)", "Bi1": "5 Pd at 2.81 to 3.16 Å and 2 Bi at 3.37 Å", "Bi2": "5 Pd (2 at 2.86, 1 at 2.93 and 2 at 2.96 Å) and 1 Bi at 3.35 Å"}, "lowest_mixture_of_other_formulas": [{"formula": "PdBi", "space_group": "P6_3/mmc", "share_of_atoms": 0.571, "formation_energy_eV_per_atom": -0.298, "structure_is_from": "the Materials Project"}, {"formula": "PdBi2", "space_group": "Fm-3m", "share_of_atoms": 0.429, "formation_energy_eV_per_atom": -0.214, "structure_is_from": "Alexandria"}], "energy_above_that_mixture_meV_per_atom": 17}, "structure": {"cell": {"a": 13.344, "b": 4.399, "c": 5.897, "beta": 106.67}, "sites": [["Pd", "2a", 0, 0, 0], ["Pd", "4i", 0.2239, 0, 0.3249], ["Bi", "4i", 0.1721, 0, 0.8148], ["Bi", "4i", 0.4266, 0, 0.6876]], "relaxed_in": "r²SCAN", "before_relaxation": {"source": "a calculated one from the Alexandria database", "space_group": "C2/m", "cell": {"a": 13.39, "b": 4.459, "c": 5.933, "beta": 107.06}, "sites": [["Pd", "2a", 0, 0, 0], ["Pd", "4i", 0.2236, 0, 0.326], ["Bi", "4i", 0.1717, 0, 0.8113], ["Bi", "4i", 0.4272, 0, 0.6879]]}}, "notes_on_the_results": {"notes": ["The PdBi₂ in the mixture lies 18 meV per atom below a measured form, which is in space group C2/m (COD 9012855).", "The relaxed crystal is itself among the listed phases, one from Alexandria.", "No lower state came from starting with parallel spins."]}, "run_times": {"relaxation_and_ground_state": ["The learned potential PET-MAD, first guess at the structure, which DFT may not use (7 atoms): 12 s on 4 vCPUs (AMD EPYC).", "r²SCAN single point, 4 runs (7 atoms): from 11 s (60 k-points, spin-polarised) to 22 s (225 k-points, spin-polarised, light settings) on 4 vCPUs (AMD EPYC), summing to 62 s.", "r²SCAN single point (7 atoms, 576 k-points): 11 s on 16 vCPUs (AMD EPYC).", "r²SCAN relaxation (7 atoms, 243 k-points, 5 steps): 10 s on 16 vCPUs (AMD EPYC).", "r²SCAN single point with band energies (7 atoms, 315 k-points, bands at 400 k-points): 12 s on 16 vCPUs (AMD EPYC).", "r²SCAN single point with density of states (7 atoms, 135 k-points, 1,080-point k-mesh for the density of states): 11 s on 16 vCPUs (AMD EPYC).", "r²SCAN+SOC single point with density of states (7 atoms, 135 k-points, 1,080-point k-mesh for the density of states): 38 s on 16 vCPUs (AMD EPYC).", "Together these used 27 vCPU-minutes."]}}